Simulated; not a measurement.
{"formula": "TbSF", "space_group": "P4/nmm", "property": "Seebeck coefficient against doping and temperature", "of": {"carriers": "holes"}, "method": {"name": "Boltzmann equation at a constant relaxation time, on r²SCAN's bands with spin–orbit coupling", "program": "VASP 6.6.1 and BoltzTraP2 26.3.1", "known_error": "In our only tests with gaps over 1 eV in r²SCAN, on three oxides and TiCoSb, whose gaps reach 2.2 eV, it fell short of all 14 measured coefficients, typically by a third."}, "notes": ["The bands are VASP's, with its own PAW files, since our DFT code can't give spin–orbit coupling with the PAW files that we made to hold 4f in the core. So their gap without the coupling can differ from the ground state's.", "BoltzTraP2 interpolated the bands from 112 k-points that symmetry leaves distinct, and misses further points near the edges by about 2 meV.", "Each mass is that of one parabolic band with as many holes and the same conductivity or Seebeck coefficient.", "The values without an axis are for grains of all orientations side by side.", "While one sign of carrier conducts, the coefficient depends on how the relaxation time changes with energy, and not on its length. The second set of values has scattering in proportion to the density of states, which in doped crystals missed measurements by more, nearly always falling short, and sometimes had the wrong sign.", "Doping only moves the Fermi level in the static crystal's bands, which is crude at 10²¹ per cm³. Phonon drag and polarons are left out, and whether the crystal can be so doped or so heated isn't calculated.", "The remaining notes are on the crystal's structure and ground state.", "Tb is calculated as trivalent, with its 4f electrons held in the core, so their moment and levels are left out. Its PAW file is pslibrary's, regenerated with an added f projector that was set by agreement with VASP.", "Tb's filled 4f level can really lie above the anions' bands, and narrow the gap greatly.", "The gap in r²SCAN is typically 20 to 30% too narrow, by our tests."], "caution": "Some of these results are doubtful; see the notes after them.", "values": {"net_doping_per_cm3": [1e+18, 1e+19, 1e+20, 1e+21], "seebeck_coefficient_microvolt_per_K": {"300 K": [497, 303, 138, 53], "600 K": [618, 421, 236, 109], "900 K": [702, 504, 313, 159]}, "seebeck_coefficient_with_scattering_by_density_of_states_microvolt_per_K": {"300 K": [420, 228, 75, -17], "600 K": [527, 330, 146, 13], "900 K": [597, 399, 207, 56]}, "seebeck_coefficient_by_axis_microvolt_per_K": {"a": {"300 K": [497, 303, 138, 46], "600 K": [615, 418, 232, 104], "900 K": [698, 500, 308, 156]}, "c": {"300 K": [494, 302, 162, 123], "600 K": [707, 511, 331, 161], "900 K": [771, 573, 377, 180]}}, "conductivity_over_relaxation_time_1e18_per_ohm_m_s": {"300 K": [0.044, 0.43, 3.9, 23], "600 K": [0.034, 0.33, 3.1, 21], "900 K": [0.026, 0.26, 2.5, 19]}, "conductivity_over_relaxation_time_by_axis_1e18_per_ohm_m_s": {"a": {"300 K": [0.064, 0.63, 5.7, 32], "600 K": [0.048, 0.48, 4.5, 29], "900 K": [0.036, 0.36, 3.5, 27]}, "c": {"300 K": [0.0038, 0.037, 0.31, 5.9], "600 K": [0.0041, 0.041, 0.42, 5.8], "900 K": [0.0046, 0.047, 0.47, 5.2]}}, "undoped_seebeck_coefficient_microvolt_per_K": {"900 K": -435}, "undoped_seebeck_coefficient_with_scattering_by_density_of_states_microvolt_per_K": {"900 K": -866}, "undoped_seebeck_coefficient_by_axis_microvolt_per_K": {"a": {"900 K": -396}, "c": {"900 K": -720}}, "undoped_conductivity_over_relaxation_time_1e18_per_ohm_m_s": {"900 K": 0.00026}, "undoped_conductivity_over_relaxation_time_by_axis_1e18_per_ohm_m_s": {"a": {"900 K": 0.00034}, "c": {"900 K": 9.1e-05}}, "undoped_carriers_of_each_sign_per_cm3": {"900 K": 2700000000000000.0}, "fermi_level_below_the_valence_band_top_eV": {"300 K": [-0.08, -0.02, 0.06, 0.22], "600 K": [-0.24, -0.12, 0.01, 0.2], "900 K": [-0.43, -0.25, -0.06, 0.16]}, "conductivity_mass_in_electron_masses": {"300 K": [0.64, 0.65, 0.72, 1.2], "600 K": [0.84, 0.84, 0.9, 1.3], "900 K": [1.1, 1.1, 1.1, 1.4]}, "seebeck_mass_in_electron_masses": {"300 K": [1.0, 1.0, 1.2, 1.8], "600 K": [1.3, 1.3, 1.4, 2.0], "900 K": [1.7, 1.7, 1.7, 2.2]}, "highest_power_factor_over_relaxation_time_1e10_W_per_m_K2_s": {"300 K": 7.5, "600 K": 25, "900 K": 49}, "doping_at_that_power_factor_per_cm3": {"300 K": 1e+20, "600 K": 1e+21, "900 K": 1e+21}, "seebeck_coefficient_at_that_power_factor_microvolt_per_K": {"300 K": 121, "600 K": 109, "900 K": 159}, "gap_of_these_bands_eV": 1.63}, "structure": {"origin_choice": 2, "cell": {"a": 3.791, "c": 6.813}, "sites": [["Tb", "2c", 0.25, 0.25, 0.2265], ["S", "2c", 0.25, 0.25, 0.6459], ["F", "2a", 0.75, 0.25, 0]], "relaxed_in": "r²SCAN", "starting_structure": "a measured one from the Crystallography Open Database"}, "ground_state": {"method": "r²SCAN", "program": "our DFT code", "energy_above_hull_meV_per_atom": 0, "magnetic_order_without_4f_moments": "none"}, "notes_on_the_results": {"notes": ["The bands have a gap of 1.63 eV, against a gap of 1.71 eV without spin–orbit coupling. The 4f electrons of Tb are held in the core. That leaves out their moments, which would scatter the carriers, and their levels, which may lie in the gap and trap them.", "Within 0.3 eV of their top, the valence bands have maxima at Γ (one valley) and at Γ (one valley, 0.10 eV lower).", "The undoped values hang on the gap, and the coefficient above all on the assumption that electrons and holes have the same relaxation time. At 900 K they hold only for a perfect crystal, since a real one's defects can outnumber so few carriers. At 900 K the coefficient can be tens of μV/K off, since the sums count no state over 18 kT from the Fermi level. At 300 and 600 K the gap is too wide for the sums to give them.", "The highest power factor is sought among the dopings of 10¹⁷ to 10²¹ per cm³ that give the coefficient the carriers' own sign, and leave the Fermi level within 0.5 eV of the gap. At 600 and 900 K it is still rising at one of those limits."]}, "run_times": {"this_property": ["VASP, r²SCAN single point, 2 runs (6 atoms): 18 s (75 k-points, light settings) and 55 s (192 k-points) on 4 vCPUs (AMD EPYC).", "VASP, r²SCAN single point with band energies (6 atoms, 100 k-points, bands at 92 k-points): 2.2 min on 4 vCPUs (AMD EPYC).", "VASP, r²SCAN+SOC single point with band energies, 3 runs (6 atoms, 100 k-points): from 6.4 min (bands at 38 k-points) to 7.4 min (bands at 50 k-points) on 4 vCPUs (AMD EPYC), summing to 21 min.", "BoltzTraP2, band interpolation and Boltzmann transport (6 atoms, 5 bands, 112 irreducible k-points): 4 s on 4 vCPUs (AMD EPYC).", "BoltzTraP2, band interpolation and search for valleys (6 atoms, 5 bands, 112 irreducible k-points): 2 s on 4 vCPUs (AMD EPYC).", "Together these used 98 vCPU-minutes."]}}